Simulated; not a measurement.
{"material": "Au₃Zn on AlGaN₂(0001)", "family": "contacts to nitride semiconductors", "design": {"semiconductor": "AlGaN2", "face": "(0001)", "contact": "Au3Zn"}, "name": "Au₃Zn on AlGaN₂(0001)", "semiconductor": "AlGaN2", "semiconductor_face": "(0001)", "contact": "Au3Zn", "contact_structure": "relaxed from COD 1510522", "contact_space_group": "Cmce", "spin": "none, so any magnetic order is left out", "terminating_element": null, "segregated_element": null, "method": "Periodic cells of alternating semiconductor and contact, each with two interfaces and its own orientation of the contact, which takes the strain. The learned potential PET-MAD chose each cell's endings and arrangement. Our DFT code then relaxed all but the semiconductor's middle in r²SCAN (PAW, 480 eV). A barrier joins r²SCAN's Fermi level to the bulk's HSE06 band edges through the electrostatic potential in that middle, with spin–orbit coupling in the valence edge. It is the named face's, and the interface energy is the mean of that face's and the opposite one's. The interface energy is against the bulk semiconductor and the strained contact, whose strain energy is the learned potential's, at the chemical potentials given, which are in the middle of any range that is left free, and against the pure element for any added atoms. That with no reservoir has each cell at the potentials that favour it least, of those that the two crystals allow with the difference between the two mixed elements held as given. A relaxation has settled once its forces are under 0.12 eV/Å and the next step promises under 0.03 eV, or once they are under 0.35 eV/Å and two steps have gained under 0.03 eV.", "check_against_measurements": {"summary": "This method failed its comparison with measurements on such contacts. Against published electron barriers of 13 contacts on GaN and AlN, it was 1.16 eV off (root mean square), though studies of n-type and p-type layers differ by more than that among themselves. Within one study, the difference between two contacts was 1.00 eV off, which is worse than the 0.42 eV of predicting none. AlGaN₂, BN, most compounds and interface energies are unchecked. That comparison came before the search was made to favour stoichiometric faces, and a rerun of most of its cases was still worse than predicting none. The calculated gaps of GaN and AlN are 3.15 and 5.61 eV, against a measured 3.43 (Liu et al., MRS Proceedings) and 6.02 (Physical Review B 82, 075208, 2010). So these values are this method's, and aren't known to be a real contact's.", "properties": {}}, "notes": ["with one cell, the barrier is that of the arrangement found, and another search could give a different one", "across this face the ordered alloy is a stack of pure planes, and each face is tried with only three of its four endings, so which parent compound's layer the contact meets, and a surplus of up to a plane, needn't be a preference", "on this polar face the barrier is rough, as the potential's slope in the semiconductor's middle is followed in a straight line to the face", "every interface is clean and at 0 K; the search lets the outer 3 to 4 Å of each crystal mix, which for a reactive metal can take up most or all of the contact, as that may be only 11 Å thick", "the search is short and can miss the lowest arrangement, and the barriers have no image lowering or band bending", "the k-mesh is shifted to leave out the zone's centre, so states at a band's very edge aren't sampled; a negative barrier means that the Fermi level lies in the band, and its size is rough", "VASP supplied the band edges' small steps from the k-mesh to the true extrema, and the spin–orbit shift", "the two mixed elements' chemical potentials differ as the energies of formation of AlN and GaN do, or as nearly as the contact allows", "in choosing the cells, any more or less N than a stoichiometric face has was priced at whichever end of the semiconductor's range of chemical potentials favours it least", "AlGaN₂ is an ordered crystal, which stands for the alloy with equal parts", "the search could add or remove outer atoms, so the element that meets the contact needn't be the one that usually ends this face"], "caution": "Some of these results are doubtful; see the notes after them.", "electron_barrier_eV": 1.75, "hole_barrier_eV": 2.43, "hse06_band_gap_eV": 4.18, "interface_energy_J_per_m2": 1.17, "interface_energy_with_no_reservoir_J_per_m2": 1.28, "values_are": "means over the cells", "cells_without_a_result": 0, "barrier_standard_error_eV": 0.27, "barrier_standard_error_is": "from the 0.27 eV by which such a contact's cells usually scatter", "chemical_potentials_against_the_elements_eV": {"Al": -2.6, "Ga": -0.65, "N": -0.65, "Au": -0.1, "Zn": -0.31}, "cells": [{"contact_face": "(001)", "contact_strains_percent": [-3.9, -5.3], "area_angstrom2": 42.8, "formula": "Al20Au27Ga25N45Zn11", "electron_barrier_eV": 1.75, "hole_barrier_eV": 2.43, "interface_energy_J_per_m2": 1.17, "rough_electron_barrier_at_the_opposite_face_eV": 2.63, "k_mesh": [6, 4, 1], "largest_force_eV_per_angstrom": 0.084, "relaxation_settled": true, "thickest_mixed_layer_angstrom": 0.0, "contact_atoms": 38, "contact_atoms_over_3.6_angstrom_from_the_semiconductors": 28, "structure_from_the_learned_potential": {"lattice_angstrom": [[0.0, 5.448, 0.0], [-7.864, -2.724, 0.0], [-2.511, 1.044, 38.819]], "species": ["Zn", "Zn", "Au", "Au", "Au", "Au", "Au", "Au", "Zn", "Zn", "Zn", "N", "N", "N", "N", "N", "Ga", "Ga", "Ga", "Ga", "Ga", "N", "N", "N", "N", "N", "Al", "Al", "Al", "Al", "Al", "N", "N", "N", "N", "N", "Ga", "Ga", "Ga", "Ga", "Ga", "N", "N", "N", "N", "N", "Al", "Al", "Al", "Al", "Al", "N", "N", "N", "N", "N", "Ga", "Ga", "Ga", "Ga", "Ga", "N", "N", "N", "N", "N", "Al", "Al", "Al", "Al", "Al", "N", "N", "N", "N", "N", "Ga", "Ga", "Ga", "Ga", "Ga", "N", "N", "N", "N", "N", "Al", "Al", "Al", "Al", "Al", "N", "N", "N", "N", "N", "Ga", "Ga", "Ga", "Ga", "Ga", "Au", "Au", "Au", "Au", "Au", "Zn", "Zn", "Au", "Au", "Au", "Au", "Zn", "Zn", "Au", "Au", "Au", "Au", "Au", "Au", "Zn", "Zn", "Au", "Au", "Au", "Au", "Au", "Au"], "cartesian_positions_angstrom": [[-5.814, -0.771, -15.24], [-0.796, 4.405, -14.864], [-5.979, 1.985, -14.767], [-0.463, 1.751, -14.486], [-3.311, 4.185, -14.317], [-3.207, 1.502, -14.344], [-6.107, -0.078, -12.724], [0.104, -0.199, -12.608], [-4.906, 2.813, -12.488], [-1.608, 2.84, -12.476], [-3.22, 0.098, -12.266], [-4.719, 2.726, -10.536], [-6.275, -0.013, -10.517], [-1.589, 2.735, -10.537], [-0.003, -0.019, -10.465], [-3.148, 0.011, -10.395], [-7.864, -0.905, -9.907], [-6.279, 1.799, -9.869], [-3.151, 1.848, -9.839], [-4.738, -0.923, -9.832], [-1.565, 4.532, -9.831], [-0.004, 1.819, -7.918], [-6.284, 1.812, -7.898], [-3.146, 1.825, -7.887], [-4.722, -0.915, -7.88], [-1.571, 4.536, -7.88], [-7.858, -2.72, -7.331], [-6.298, -0.002, -7.323], [-3.147, 0.0, -7.322], [-1.567, 2.722, -7.314], [-4.721, 2.721, -7.308], [-6.294, 0.0, -5.428], [-3.147, 0.002, -5.427], [-4.72, 2.723, -5.418], [0.001, 0.002, -5.432], [-1.571, 2.722, -5.422], [-7.863, -0.909, -4.76], [-4.72, -0.906, -4.762], [-6.294, 1.816, -4.761], [-1.572, 4.542, -4.764], [-3.145, 1.816, -4.759], [-7.864, -0.908, -2.798], [-4.718, -0.908, -2.798], [-6.291, 1.816, -2.798], [-1.573, 4.54, -2.798], [-3.145, 1.816, -2.798], [-6.291, 0.0, -2.226], [-3.145, 0.0, -2.226], [-4.718, 2.724, -2.226], [0.0, 0.0, -2.226], [-1.573, 2.724, -2.226], [-6.291, 0.0, -0.334], [-3.145, 0.0, -0.334], [-4.718, 2.724, -0.334], [0.0, 0.0, -0.334], [-1.573, 2.724, -0.334], [-7.864, -0.908, 0.334], [-4.718, -0.908, 0.334], [-6.291, 1.816, 0.334], [-1.573, 4.54, 0.334], [-3.145, 1.816, 0.334], [-7.864, -0.908, 2.3], [-4.718, -0.908, 2.3], [-6.291, 1.816, 2.3], [-1.573, 4.54, 2.3], [-3.145, 1.816, 2.3], [-6.291, 0.0, 2.872], [-3.145, 0.0, 2.872], [-4.718, 2.724, 2.872], [0.0, 0.0, 2.872], [-1.573, 2.724, 2.872], [-6.292, 0.003, 4.774], [-3.148, 0.0, 4.773], [-4.722, 2.724, 4.77], [0.002, 0.0, 4.77], [-1.573, 2.724, 4.773], [-7.862, -0.909, 5.422], [-4.721, -0.91, 5.424], [-6.291, 1.819, 5.432], [-1.571, 4.543, 5.418], [-3.15, 1.819, 5.419], [-1.568, 4.544, 7.392], [-7.86, -0.912, 7.399], [-3.151, 1.82, 7.395], [-4.721, -0.912, 7.402], [-6.29, 1.82, 7.415], [-1.572, 2.725, 7.93], [-3.146, 0.0, 7.932], [-6.291, 0.001, 7.954], [-7.866, 2.725, 7.966], [-4.716, 2.725, 7.971], [-1.569, 2.724, 9.824], [-3.15, -0.002, 9.828], [-6.292, 0.006, 9.862], [-7.879, -2.722, 9.895], [-4.706, 2.728, 9.906], [-3.119, 1.804, 10.508], [-1.597, 4.528, 10.511], [-0.007, 1.83, 10.513], [-4.715, -0.89, 10.515], [-6.294, 1.82, 10.564], [-2.562, 1.188, 12.942], [-2.111, 3.909, 12.957], [-7.683, -0.592, 13.033], [-4.864, -0.487, 13.038], [-6.36, 1.942, 13.065], [-4.209, 2.726, 14.332], [-0.574, -0.001, 14.461], [-6.301, -1.434, 15.47], [-2.483, 1.315, 15.818], [-2.365, 4.04, 15.839], [-6.466, 1.212, 15.798], [-0.489, 2.769, 17.377], [-4.449, -0.011, 17.236], [-0.39, 0.125, 17.341], [-4.485, 2.761, 17.243], [-6.299, -1.419, 18.962], [-2.526, 4.111, 18.847], [-2.554, 1.376, 18.862], [-6.302, 1.311, 18.822], [-4.415, 2.718, 20.574], [-0.518, 0.022, 20.316], [-0.461, 2.76, 20.274], [-4.474, -0.012, 20.566], [-6.576, -1.391, 22.024], [-2.378, 1.394, 21.898], [-2.346, 4.12, 21.894], [-6.484, 1.379, 21.986]]}, "structure_relaxed_in_r2scan": {"lattice_angstrom": [[0.0, 5.448, 0.0], [-7.864, -2.724, 0.0], [-2.686, 0.86, 38.774]], "species": ["Zn", "Zn", "Au", "Au", "Au", "Au", "Au", "Au", "Zn", "Zn", "Zn", "N", "N", "N", "N", "N", "Ga", "Ga", "Ga", "Ga", "Ga", "N", "N", "N", "N", "N", "Al", "Al", "Al", "Al", "Al", "N", "N", "N", "N", "N", "Ga", "Ga", "Ga", "Ga", "Ga", "N", "N", "N", "N", "N", "Al", "Al", "Al", "Al", "Al", "N", "N", "N", "N", "N", "Ga", "Ga", "Ga", "Ga", "Ga", "N", "N", "N", "N", "N", "Al", "Al", "Al", "Al", "Al", "N", "N", "N", "N", "N", "Ga", "Ga", "Ga", "Ga", "Ga", "N", "N", "N", "N", "N", "Al", "Al", "Al", "Al", "Al", "N", "N", "N", "N", "N", "Ga", "Ga", "Ga", "Ga", "Ga", "Au", "Au", "Au", "Au", "Au", "Zn", "Zn", "Au", "Au", "Au", "Au", "Zn", "Zn", "Au", "Au", "Au", "Au", "Au", "Au", "Zn", "Zn", "Au", "Au", "Au", "Au", "Au", "Au"], "cartesian_positions_angstrom": [[-5.724, -0.788, -15.107], [-0.761, 4.588, -14.995], [-5.905, 1.924, -14.67], [-0.437, 1.878, -14.558], [-3.23, 4.039, -14.298], [-3.139, 1.363, -14.302], [-6.14, -0.081, -12.661], [0.073, -0.19, -12.642], [-4.935, 2.87, -12.463], [-1.547, 2.876, -12.491], [-3.317, -0.054, -12.246], [-4.731, 2.727, -10.523], [-6.289, -0.014, -10.47], [-1.593, 2.733, -10.551], [-0.016, -0.014, -10.477], [-3.163, 0.002, -10.379], [-7.88, -0.912, -9.909], [-6.3, 1.804, -9.875], [-3.158, 1.844, -9.86], [-4.752, -0.926, -9.809], [-1.568, 4.53, -9.841], [-0.015, 1.816, -7.908], [-6.295, 1.814, -7.89], [-3.153, 1.826, -7.888], [-4.73, -0.918, -7.856], [-1.577, 4.532, -7.876], [-7.868, -2.722, -7.33], [-6.308, -0.002, -7.324], [-3.151, 0.001, -7.325], [-1.577, 2.72, -7.315], [-4.727, 2.716, -7.306], [-6.299, -0.001, -5.422], [-3.149, 0.001, -5.423], [-4.723, 2.72, -5.411], [-0.003, 0.001, -5.426], [-1.576, 2.722, -5.417], [-7.868, -0.91, -4.763], [-4.723, -0.907, -4.767], [-6.298, 1.814, -4.763], [-1.576, 4.54, -4.767], [-3.148, 1.814, -4.761], [-7.864, -0.908, -2.798], [-4.718, -0.908, -2.798], [-6.291, 1.816, -2.798], [-1.573, 4.54, -2.798], [-3.145, 1.816, -2.798], [-6.291, 0.0, -2.226], [-3.145, 0.0, -2.226], [-4.718, 2.724, -2.226], [0.0, 0.0, -2.226], [-1.573, 2.724, -2.226], [-6.291, 0.0, -0.334], [-3.145, 0.0, -0.334], [-4.718, 2.724, -0.334], [0.0, 0.0, -0.334], [-1.573, 2.724, -0.334], [-7.864, -0.908, 0.334], [-4.718, -0.908, 0.334], [-6.291, 1.816, 0.334], [-1.573, 4.54, 0.334], [-3.145, 1.816, 0.334], [-7.864, -0.908, 2.3], [-4.718, -0.908, 2.3], [-6.291, 1.816, 2.3], [-1.573, 4.54, 2.3], [-3.145, 1.816, 2.3], [-6.291, 0.0, 2.872], [-3.145, 0.0, 2.872], [-4.718, 2.724, 2.872], [0.0, 0.0, 2.872], [-1.573, 2.724, 2.872], [-6.289, 0.006, 4.771], [-3.144, 0.002, 4.768], [-4.72, 2.727, 4.766], [0.005, 0.003, 4.767], [-1.569, 2.727, 4.768], [-7.86, -0.908, 5.428], [-4.718, -0.907, 5.426], [-6.29, 1.822, 5.436], [-1.567, 4.545, 5.424], [-3.146, 1.822, 5.421], [-1.564, 4.55, 7.385], [-7.858, -0.906, 7.391], [-3.144, 1.826, 7.379], [-4.716, -0.905, 7.39], [-6.288, 1.828, 7.408], [-1.569, 2.732, 7.947], [-3.142, 0.011, 7.943], [-6.288, 0.006, 7.959], [-7.864, 2.732, 7.986], [-4.707, 2.73, 7.978], [-1.561, 2.737, 9.829], [-3.147, 0.018, 9.823], [-6.287, 0.011, 9.851], [-7.874, -2.709, 9.903], [-4.691, 2.734, 9.886], [-3.112, 1.825, 10.558], [-1.597, 4.55, 10.546], [-0.0, 1.845, 10.537], [-4.704, -0.886, 10.515], [-6.279, 1.825, 10.568], [-2.627, 1.173, 12.966], [-2.23, 3.898, 12.92], [-7.743, -0.383, 13.027], [-4.95, -0.533, 13.001], [-6.237, 2.109, 13.024], [-4.116, 2.746, 14.42], [-0.585, 0.028, 14.261], [-6.37, -1.374, 15.425], [-2.309, 1.259, 15.893], [-2.143, 4.009, 15.879], [-6.502, 1.317, 15.699], [-0.235, 2.571, 17.097], [-4.477, -0.024, 17.013], [-0.315, -0.027, 17.61], [-4.453, 2.774, 17.047], [-5.938, -1.547, 19.166], [-2.826, 4.152, 18.92], [-2.998, 1.396, 19.007], [-5.946, 1.178, 18.953], [-4.477, 2.661, 21.079], [-0.57, -0.041, 20.134], [-0.511, 2.653, 19.644], [-4.55, -0.068, 21.327], [-6.954, -1.358, 21.942], [-2.154, 1.357, 21.805], [-2.129, 4.041, 21.797], [-6.858, 1.396, 21.895]]}}], "notes_on_the_results": {"notes": ["the search could add or remove atoms at the chemical potentials given, as if from a reservoir, and the interface energy includes what that gained; had the two crystals been their only source, with pure elements left over or the alloy's proportions shifted, the same cells would give 1.28 J/m², or less if those elements reacted in turn", "in cell 1 the thin contact has sheared, changed its structure or lost its order, as most atoms in its middle have left its crystal's sites, and the interface energy includes what that gained"]}, "run_times": ["structure search with the learned potential PET-MAD (128 atoms): 524 s on 16 vCPUs (Intel Xeon).", "r²SCAN relaxation in our DFT code (128 atoms): 298 s on 16 vCPUs (Intel Xeon).", "r²SCAN single point in our DFT code (128 atoms): 961 s on 16 vCPUs (Intel Xeon)."]}